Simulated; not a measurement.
{"formula": "C12H9Cl2N5OZn2", "space_group": "C2/c", "property": "orbital make-up of the electronic states", "method": {"name": "r²SCAN+rVV10, with Löwdin's projections of the states", "program": "our DFT code", "known_error": "In our tests on 61 crystals, our DFT code and VASP agreed within 0.05 eV on a centre and 1 point on a share nine times in ten, but another choice of orbitals often changes a share by 10 to 60% of itself, and typically moves a centre by 0.1 eV, or by 0.3 for an early metal's d and 0.7 for a metal's p."}, "notes": ["Our DFT code projects the states on free atoms' orbitals, made orthogonal by Löwdin's method, and our own script averages over energy, so counts and shares are approximate.", "A shell's centre is the mean energy of the middle 80% of its filled states, over all its element's atoms, and its marks are the means around their 10% and 90% points. Its count includes its share of the bonds, so a formally empty shell has one too.", "In our tests against measurement (in arXiv:1505.05245 and arXiv:2007.11150), r²SCAN put the d states of Zn and Cd 1.6 to 3.2 eV too high.", "Energies are from the valence-band top, and states are counted down to −12 eV, or −17 for Zn 3d. A shell may have gaps between its marks, so its centre is a mean and needn't be a level. Weight in a distant band can pull a mark far out, and the centre too.", "The shares of the highest filled and the lowest empty state are means over any states that are degenerate with them. Those within 0.3 eV can differ, since a flatter band nearby can outweigh that state.", "The rest of the states lies in shells that aren't named, such as most elements' outer s, or in no orbital, as between the atoms. Most metals' empty p shells aren't projected on, so their neighbours' counts and shares take in part of that weight.", "The remaining notes are on the crystal's structure and ground state.", "The gap in r²SCAN+rVV10 is typically 20 to 30% too narrow, by our tests."], "caution": "Some of these results are doubtful; see the notes after them.", "values": {"filled_shells": {"Zn 3d": {"electrons_per_atom": 9.9, "centre_eV": -4.48, "lower_mark_eV": -5.5, "upper_mark_eV": -2.4}, "C 2p": {"electrons_per_atom": 2.7, "centre_eV": -4.97, "lower_mark_eV": -10.1, "upper_mark_eV": -1.1}, "O 2p": {"electrons_per_atom": 5.3, "centre_eV": -2.64, "lower_mark_eV": -6.4, "upper_mark_eV": -0.4}, "N 2p": {"electrons_per_atom": 3.6, "centre_eV": -4.26, "lower_mark_eV": -9.6, "upper_mark_eV": -0.9}, "H 1s": {"electrons_per_atom": 0.7, "centre_eV": -5.72, "lower_mark_eV": -9.9, "upper_mark_eV": -3.1}, "Cl 3p": {"electrons_per_atom": 5.7, "centre_eV": -0.9, "lower_mark_eV": -2.9, "upper_mark_eV": -0.4}}, "shares_within_0.3_eV_of_the_valence_band_top_percent": {"C 2p": 41, "N 2p": 26, "Cl 3p": 20, "O 2p": 6, "Zn 3d": 5, "the rest": 2}, "shares_within_0.3_eV_of_the_conduction_band_bottom_percent": {"C 2p": 69, "N 2p": 24, "Cl 3p": 1, "the rest": 6}, "shares_of_the_highest_filled_state_percent": {"C 2p": 54, "N 2p": 32, "Cl 3p": 8, "Zn 3d": 3, "O 2p": 1, "the rest": 2}, "shares_of_the_lowest_empty_state_percent": {"C 2p": 68, "N 2p": 24, "Cl 3p": 1, "the rest": 6}}, "structure": {"cell": {"a": 12.065, "b": 7.774, "c": 15.527, "beta": 104.2}, "sites": [["Zn", "8f", 0.0526, 0.1615, 0.1641], ["C", "8f", 0.0128, 0.2067, 0.5304], ["C", "8f", 0.0259, 0.2328, 0.6903], ["C", "8f", 0.0621, 0.2845, 0.6112], ["C", "8f", 0.1246, 0.3645, 0.4581], ["C", "8f", 0.1443, 0.4118, 0.6134], ["C", "8f", 0.1756, 0.4515, 0.5356], ["O", "4e", 0, 0.2948, 0.25], ["N", "4e", 0, 0.6597, 0.25], ["N", "8f", 0.016, 0.0677, 0.711], ["N", "8f", 0.0436, 0.245, 0.4556], ["H", "4e", 0, 0.421, 0.25], ["H", "8f", 0.0567, 0.1156, 0.9756], ["H", "8f", 0.1466, 0.3923, 0.3959], ["H", "8f", 0.1832, 0.4766, 0.6754], ["H", "8f", 0.2376, 0.4486, 0.0341], ["Cl", "8f", 0.2288, 0.1545, 0.1461]], "relaxed_in": "r²SCAN+rVV10", "starting_structure": "a measured one from the Crystallography Open Database"}, "ground_state": {"method": "r²SCAN+rVV10", "program": "our DFT code", "energy_above_hull_meV_per_atom": 196, "magnetic_order": "none"}, "notes_on_the_results": {"notes": ["What a shell has below the lowest energy that is counted, as in the 2s bands of N, O and F, is left out, so its count can be short. That limit may run through a band here, so the marks and centres of C 2p may depend on it."]}, "run_times": {"this_property": ["Our DFT code, r²SCAN+rVV10 single point with density of states (62 atoms, 48 k-points, 324-point k-mesh for the density of states): 2.0 min on 16 vCPUs (AMD EPYC)."]}}